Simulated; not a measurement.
{"formula": "Mg2CrV3O11", "space_group": "P-1", "property": "magnetic ground state among collinear orders", "method": {"name": "r²SCAN+U (U = 1 eV on Cr and 1 eV on V)", "program": "dft", "known_error": "On oxides and halides with a U in our tests, it told rightly whether a magnet has a net moment or is an antiferromagnet in 158 of 184, missed measured ordered moments by 0.3 μB on average, and gave an order to 10 of 11 that really have none. Its competing phases and elements may have used one too. Put on one zero, their energies agreed within 0.13 meV per atom in nine of ten, but about one magnetic run in fifty ended in another state."}, "notes": ["The moments are spins alone, and a site's is that within a sphere whose radius is about 0.4 of its atom's shortest bond.", "A label such as V1 counts that element's sites, in the structure's order.", "In our tests on oxides, the gap in r²SCAN with a U missed measured ones by 0.5 eV on average, and was about as often too wide as too narrow."], "caution": "Some of these results are doubtful; see the notes after them.", "values": {"magnetic_order": "antiferromagnetic", "kind_of_order_is_decided_in_this_method": true, "net_moment_μB_per_formula_unit": 0.0, "site_moments_μB": {"Cr": [2.33, -2.33], "V1": [0.05, -0.05], "O1": [0.03, -0.03]}, "list_of_orders": [{"order": "the ground state's order (spins opposed in none of the Cr–Cr pairs at 3.01 Å, none at 5.04 Å, all at 5.34 Å and none at 9.81 Å)", "energy_meV_per_magnetic_atom": -1.8}, {"order": "spins opposed in none of the Cr–Cr pairs at 3.01 Å, none at 5.04 Å, all at 5.34 Å and all at 9.81 Å", "energy_meV_per_magnetic_atom": -1.8}, {"order": "parallel spins", "energy_meV_per_magnetic_atom": 0}, {"order": "spins opposed in none of the Cr–Cr pairs at 3.01 Å, none at 5.04 Å, none at 5.34 Å and all at 9.81 Å", "energy_meV_per_magnetic_atom": 0.0}, {"order": "spins opposed in all of the Cr–Cr pairs at 3.01 Å, all at 5.04 Å, all at 5.34 Å and all at 9.81 Å", "energy_meV_per_magnetic_atom": 3.7}]}, "structure": {"cell": {"a": 6.404, "b": 6.803, "c": 10.067, "alpha": 97.47, "beta": 103.43, "gamma": 101.78}, "sites": [["Mg", "2i", 0.1835, 0.3803, 0.3394], ["Mg", "2i", 0.2302, 0.9924, 0.728], ["Cr", "2i", 0.3084, 0.3246, 0.9911], ["V", "2i", 0.2596, 0.8292, 0.0353], ["V", "2i", 0.3087, 0.9276, 0.3804], ["V", "2i", 0.3269, 0.5141, 0.7144], ["O", "2i", 0.0016, 0.2798, 0.9804], ["O", "2i", 0.1155, 0.0655, 0.3366], ["O", "2i", 0.1567, 0.6817, 0.7235], ["O", "2i", 0.197, 0.6827, 0.3461], ["O", "2i", 0.2572, 0.2982, 0.7873], ["O", "2i", 0.2805, 0.0287, 0.9441], ["O", "2i", 0.3074, 0.4338, 0.5496], ["O", "2i", 0.3724, 0.9867, 0.568], ["O", "2i", 0.3745, 0.6222, 0.9911], ["O", "2i", 0.3896, 0.3705, 0.2045], ["O", "2i", 0.3926, 0.9352, 0.2025]], "relaxed_in": "r²SCAN+U (U = 1 eV on Cr and 1 eV on V)", "starting_structure": "a calculated one from the Open Quantum Materials Database"}, "ground_state": {"method": "r²SCAN+U", "program": "dft", "energy_above_hull_meV_per_atom": 3}, "notes_on_the_results": {"notes": ["By their coarse meshes of k-points, the list's energies can be several meV off.", "Spins are parallel out to 5.04 Å, and opposed in all of the Cr–Cr pairs at 5.34 Å and in all at 5.48 Å. The spins form (0 1 −1) layers 2.0 to 4.0 Å apart, two up and two down.", "This is the lowest state found from 17 collinear starts. The list's distances and energies, per Cr, are from rougher runs with fewer k-points, on the structure relaxed from parallel spins. With the full k-points, and relaxed only where that promised a gain, this state lies 1.8 meV per Cr below parallel spins. Relaxing this order promised next to no gain, so its structure is the one to which the parallel start relaxed. The list leaves out further states, from +1.5 up."]}}